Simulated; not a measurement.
{"formula": "Bi3(TeO6)(BO3)", "space_group": "P6_3", "property": "the gap, split-off energies, and Rashba and valley splittings of an insulator", "method": {"name": "a study of the band edges with spin–orbit coupling, starting from the crystal as relaxed in r²SCAN", "program": "dft", "settings": {"functional": "r2SCAN"}, "run_in": "r²SCAN with spin–orbit coupling", "as_run": ["The DFT code calculated the crystal again in r²SCAN with spin–orbit coupling, self-consistently and with no atom moved."], "in_general": "The DFT code finds the band edges self-consistently with spin–orbit coupling, on the ground state's structure. A Rashba or other linear coefficient is half the slope at which the spins' branches part, from where time reversal joins them. In r²SCAN, split-off energies lie typically 5% under the measurements in Carrier and Wei (arXiv:cond-mat/0403409). One giant Rashba splitting matches Sakano's photoemission (arXiv:1205.3005). The gaps are too narrow. The DFT code gives the levels and spins. Our own scripts take their differences and slopes, and take the crystal field out of a split-off energy by Hopfield's model."}, "notes": ["The DFT code calculated the crystal again in r²SCAN with spin–orbit coupling, self-consistently and with no atom moved."], "structure": {"cell": {"a": 8.798, "c": 5.87}, "sites": [["Bi", "6c", 0.0491, 0.3466, 0], ["B", "2a", 0, 0, 0.1851], ["Te", "2b", "1/3", "2/3", 0.5275], ["O", "6c", 0.079, 0.1799, 0.6798], ["O", "6c", 0.1249, 0.5842, 0.7161], ["O", "6c", 0.2141, 0.7538, 0.3395]], "relaxed_in": "r²SCAN", "starting_structure": "a measured one from the Crystallography Open Database"}, "values": {"band_gap_with_spin–orbit_coupling_in_r²SCAN_in_eV": 2.88, "split-off_energy_of_the_valence_edge_in_r²SCAN_in_eV": null, "spin_splitting_at_the_valence_edge_in_r²SCAN_in_meV": 11, "linear_coefficient_of_the_valence_edge's_spin_splitting_in_r²SCAN_in_eV_Å": null, "share_of_Rashba's_pattern_in_the_valence_edge's_spins_in_r²SCAN_in_%": null, "share_of_the_valence_edge's_spins_on_one_axis_in_r²SCAN_in_%": null, "overall_share_of_the_valence_edge's_spins_on_one_axis_in_r²SCAN_in_%": null, "split-off_energy_of_the_conduction_edge_in_r²SCAN_in_eV": null, "spin_splitting_at_the_conduction_edge_in_r²SCAN_in_meV": 157, "linear_coefficient_of_the_conduction_edge's_spin_splitting_in_r²SCAN_in_eV_Å": 0.96, "share_of_Rashba's_pattern_in_the_conduction_edge's_spins_in_r²SCAN_in_%": 0, "share_of_the_conduction_edge's_spins_on_one_axis_in_r²SCAN_in_%": 100, "overall_share_of_the_conduction_edge's_spins_on_one_axis_in_r²SCAN_in_%": 100, "valley_splitting_of_the_valence_edge_in_r²SCAN_in_meV": 0}, "notes_on_the_results": {"notes": ["Band gap with the coupling: 2.88 eV, indirect, from a point near k = (0, 0, 0.17) to a point near k = (0, 0, 0.42), against 3.33 eV without it. Here k is in the reciprocal axes of the conventional cell.", "Without the coupling, neither edge is a threefold level that lies clear of the other bands, so no split-off energy is given.", "Spins at the valence edge: the band's two branches lie 11 meV apart. The edge lies 0.178 Å⁻¹ from Γ, where time reversal makes them meet, and 167 meV higher than the band there. That is more than the splitting, so the edge has been moved by something else, and no linear coefficient describes it.", "Spins at the conduction edge: the band's two branches lie 157 meV apart. The edge lies 0.089 Å⁻¹ from A, where time reversal makes them meet, and 48 meV lower than the band there. Near A they part by 2αk, with a linear coefficient α of 0.96 eV Å along [0 0 1] and next to nothing across it. The spins keep mostly to one axis, along [0 0 1]. Their component along it makes up 100% of their squared length, with each direction of k weighted by its splitting squared. Rashba's pattern makes up 0% of the spins' squared length, with the same weights."]}, "run_times": {"this_calculation": ["r²SCAN+SOC single point with band energies (28 atoms, 36 k-points, with a search for the band edges over many further k-points): 79 s on 16 vCPUs (AMD EPYC)."]}}